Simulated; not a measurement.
{"formula": "W3Si", "space_group": "Pm-3n", "property": "electric field gradients and quadrupole couplings", "method": {"name": "r²SCAN", "program": "dft", "known_error": "In our tests on 74 crystals, 83 quadrupole couplings of various elements lay typically 10% from the measured ones, and within 25% four times in five, though small ones can be far off."}, "notes": ["The gradients are for atoms at rest. Vzz is the tensor's principal value of largest size.", "Spin–orbit coupling is left out, which can move the gradients at and beside W. In our tests it moved some heavy elements' by next to nothing, and Bi's in Bi₂Se₃ by over half.", "We haven't compared a gradient at W with measurement, so the known error doesn't cover it."], "caution": "The crystal's structure or ground state is in some doubt; see the notes after the results.", "structure": {"cell": {"a": 4.914}, "sites": [["W", "6c", 0.25, 0, 0.5], ["Si", "2a", 0, 0, 0]], "relaxed_in": "r²SCAN", "starting_structure": "a calculated one from the Alexandria database"}, "values": {"sites": {"W": {"Vzz_1e21_V_per_m2": -6.95, "asymmetry": 0.0, "Vzz_axis": "along ⟨100⟩ (towards a neighbouring W)"}, "Si": {"Vzz_1e21_V_per_m2": 0.0}}}, "ground_state": {"method": "r²SCAN", "program": "dft", "energy_above_hull_meV_per_atom": 64, "magnetic_order": "none"}, "notes_on_the_results": {"notes": ["Among the atoms of W, Vzz lies along 3 different directions.", "By Löwdin's projections, W's d orbitals hold 5.15 electrons, and dxy + dx²−y² − (dxz + dyz)/2 − dz² is −0.04, with z along the axis of Vzz. These counts move charge from anions to cations, so they compare only between sites with like neighbours, and to about 0.03 electron. A positive imbalance makes Vzz more positive, but uneven p orbitals, which aren't counted, often outweigh it.", "The remaining notes are on the crystal's structure and ground state.", "Learned potentials relaxed some other structures of this formula and put them higher, and DFT didn't calculate them, so one may still be lower."]}, "run_times": {"this_property": ["r²SCAN single point with electric field gradients, 2 runs (8 atoms): 9 s (1,458 k-points) and 15 s (3,456 k-points) on 4 vCPUs (AMD EPYC).", "r²SCAN single point (8 atoms, 686 k-points): 9 s on 4 vCPUs (AMD EPYC).", "Together these used 2.2 vCPU-minutes."]}}